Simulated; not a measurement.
{"material": "amorphous Si₇₆Te₂₄ oxide", "family": "optical oxide films and glasses", "design": {"base": "Si", "second": "Te", "second_percent": 24, "third": null, "third_percent": 0, "fourth": null, "fourth_percent": 0}, "nominal_atomic_percent": {"O": 66.67, "Si": 25.33, "Te": 8.0}, "method": "One cell of this glass, which learned potentials quenched from the melt and DFT then relaxed. One cell's values scatter about the glass's. Springs kept the hot anions from pairing. So fast a quench leaves more disorder than a real glass has, and the composition may really crystallise or unmix. VASP then calculated the cells in r²SCAN+rVV10 at one k-point, without spin. A cell counts as relaxed if no force is over 0.15 eV/Å. A learned potential proposes how the ions follow a strain or a field, and directions in which it slides are pinned. That can leave one cell's modulus a fifth too high. The moduli are Voigt's averages, an upper bound. Neighbours are counted within 1.32 times the cation's usual distance to its three nearest anions, and their means are over the cations. The mean bond length averages each kind of bond's median. The formation energy is from the elements' crystals and molecules, whose runs had their own cutoff and k-meshes, with no correction. The electrons' responses are plain r²SCAN's. The spectrum is of independent electrons on a finer mesh, with the empty bands raised by HSE06's shift. Tauc's line is fitted where α is 30,000 to 200,000 per cm, and no gap is given where it ends well below the cells' lowest transitions. The index is at 633 nm, from ε∞ in a finite field, with that spectrum's dispersion.", "check_against_measurements": {"summary": "Against measurements on dense films and bulk glasses of oxides and oxynitrides, this method's mean error, and its root-mean-square error in a change, were: density 1% low and 5% (45 cases); Young's modulus 18% low and 21% (29 cases); index 1% high and 3% (34 cases); dielectric constant κ 3% low and 37% (76 cases); Tauc gap 13% low and 23% (31 cases, and 1 with no value). Over amorphous materials of all sorts, they were 1% high and 2% for 50 bond lengths, and 1% high and 13% for 53 coordination numbers. No formation energy or thermal conductivity was compared.", "properties": {"density": {"bar": "met", "least_change_taken_as_resolved": "12%"}, "Young's modulus": {"bar": "missed, with an error in a change of 21% (23% among films), against a bar of 11% and 64% for predicting no change", "least_change_taken_as_resolved": "26%"}, "refractive index": {"bar": "missed, with an error in a change of 4.1% among films, against a bar of 3.5% and 19% for predicting no change", "least_change_taken_as_resolved": "7%"}, "dielectric constant κ": {"bar": "missed, with an error in a change of 37% (45% among films), against a bar of 15% and 90% for predicting no change", "least_change_taken_as_resolved": "57%"}, "Tauc gap": {"bar": "missed, with an error in a change of 23%, against a bar of 9% and 39% for predicting no change", "least_change_taken_as_resolved": "26%"}, "mean bond length": {"bar": "missed, with an error in a change of 2.7% among films, against a bar of 2% and 22% for predicting no change", "least_change_taken_as_resolved": "4%"}, "mean coordination number": {"bar": "missed, with an error in a change of 13% (15% among films), against a bar of 10% and 69% for predicting no change", "least_change_taken_as_resolved": "17%"}}}, "atoms_in_the_cell": {"O": 68, "Si": 26, "Te": 8}, "density_g_per_cm3": 3.18, "youngs_modulus_gpa": 57.321, "mean_coordination": 3.971, "mean_bond_length_angstrom": 1.693, "formation_energy_ev_per_atom": -2.519, "static_dielectric_constant": 5.625, "refractive_index": 1.642, "tauc_gap_ev": 3.906, "bulk_modulus_gpa": 32.62, "shear_modulus_gpa": 23.743, "electronic_dielectric_constant": 2.631, "hse06_gap_between_levels_at_gamma_ev": 3.517, "failures": [], "structure_from_the_learned_potential": {"cubic_cell_side_angstrom": 11.385, "positions_angstrom": {"O": [[4.614, 4.384, 8.127], [10.141, 1.286, 0.489], [3.833, 10.145, 9.233], [6.633, 1.669, 5.893], [3.98, 0.412, 7.134], [3.661, 6.517, 1.515], [7.106, 7.557, 8.099], [7.352, 6.957, 0.258], [5.735, 0.609, 9.064], [0.741, 4.301, 3.295], [3.291, 9.681, 5.186], [1.872, 5.153, 5.366], [6.793, 4.507, 0.756], [3.209, 11.173, 2.981], [2.131, 5.277, 7.936], [6.481, 5.508, 6.629], [4.486, 8.955, 1.908], [2.101, 10.193, 11.227], [10.007, 5.582, 5.189], [9.473, 2.057, 6.697], [0.897, 10.173, 4.125], [0.365, 2.866, 5.414], [0.336, 8.234, 11.205], [6.105, 11.199, 2.085], [10.23, 10.818, 8.793], [8.811, 11.229, 2.206], [2.874, 7.335, 6.427], [11.345, 10.047, 6.551], [10.97, 3.672, 1.096], [7.763, 9.808, 9.163], [8.117, 9.503, 6.586], [8.87, 6.694, 2.467], [7.623, 8.995, 1.71], [3.814, 1.89, 0.013], [11.304, 10.394, 1.377], [11.214, 5.856, 10.091], [0.362, 6.843, 6.736], [5.711, 9.802, 7.556], [7.493, 4.845, 4.095], [9.766, 9.334, 4.598], [4.391, 4.657, 11.169], [1.219, 9.72, 8.78], [2.261, 0.748, 9.461], [9.866, 5.084, 8.071], [2.855, 3.009, 4.324], [2.789, 2.836, 7.012], [3.235, 7.489, 3.83], [9.272, 10.315, 11.176], [6.531, 5.427, 9.586], [8.268, 0.898, 9.768], [10.603, 3.226, 9.948], [7.242, 2.81, 8.374], [7.778, 7.493, 4.926], [2.554, 3.347, 9.562], [2.25, 4.302, 1.146], [5.26, 7.96, 5.47], [0.432, 6.103, 1.307], [9.352, 2.936, 4.269], [8.84, 5.005, 10.594], [10.508, 0.554, 4.829], [2.24, 6.346, 10.794], [1.163, 1.995, 11.351], [6.416, 2.363, 10.822], [6.247, 7.034, 2.729], [10.352, 8.235, 8.296], [1.91, 8.622, 1.869], [7.304, 10.045, 4.103], [2.286, 0.696, 5.244]], "Si": [[10.931, 10.399, 5.037], [4.823, 10.975, 8.201], [10.309, 2.111, 5.284], [0.668, 6.657, 11.17], [9.9, 11.16, 1.0], [3.682, 8.124, 5.268], [7.487, 10.351, 2.535], [11.116, 9.648, 8.099], [8.89, 10.803, 9.688], [3.289, 7.868, 2.28], [2.499, 2.009, 10.45], [1.476, 3.767, 4.648], [7.36, 5.495, 10.969], [2.385, 10.73, 4.386], [6.893, 1.658, 9.429], [8.204, 9.072, 5.039], [3.136, 5.457, 0.423], [1.005, 9.376, 0.748], [10.114, 4.761, 9.663], [2.315, 10.534, 9.618], [7.151, 9.136, 7.842], [0.756, 4.568, 1.736], [11.031, 2.514, 11.353], [7.563, 7.372, 1.823], [1.797, 6.134, 6.612], [3.075, 3.972, 8.166]], "Te": [[6.206, 6.343, 4.582], [5.59, 6.203, 8.126], [4.33, 10.791, 1.493], [9.308, 4.929, 3.551], [3.782, 1.822, 5.731], [5.325, 3.218, 0.69], [9.879, 6.705, 6.971], [7.73, 2.983, 6.487]]}}, "structure_relaxed_by_dft": {"cubic_cell_side_angstrom": 11.403, "positions_angstrom": {"O": [[4.644, 4.394, 8.14], [10.166, 1.281, 0.485], [3.85, 10.191, 9.246], [6.619, 1.8, 5.946], [3.982, 0.422, 7.127], [3.674, 6.516, 1.5], [7.091, 7.57, 8.133], [7.359, 6.963, 0.278], [5.758, 0.647, 9.03], [0.718, 4.239, 3.288], [3.283, 9.687, 5.245], [1.806, 5.144, 5.358], [6.764, 4.513, 0.735], [3.244, 11.142, 3.024], [2.151, 5.27, 7.919], [6.501, 5.538, 6.659], [4.507, 8.968, 1.85], [2.094, 10.211, 11.231], [10.066, 5.627, 5.184], [9.456, 2.021, 6.708], [0.903, 10.18, 4.143], [0.349, 2.836, 5.442], [0.323, 8.244, 11.232], [6.104, 11.2, 2.127], [10.251, 10.818, 8.828], [8.825, 11.251, 2.214], [2.889, 7.306, 6.393], [11.359, 10.078, 6.568], [10.985, 3.682, 1.067], [7.774, 9.818, 9.181], [8.135, 9.495, 6.612], [8.894, 6.702, 2.482], [7.635, 9.007, 1.743], [3.824, 1.909, 11.375], [11.322, 10.41, 1.384], [11.209, 5.859, 10.137], [0.369, 6.854, 6.766], [5.724, 9.833, 7.561], [7.546, 4.889, 4.146], [9.79, 9.327, 4.625], [4.376, 4.649, 11.162], [1.229, 9.722, 8.786], [2.247, 0.749, 9.458], [9.892, 5.121, 8.086], [2.845, 3.0, 4.343], [2.84, 2.838, 6.998], [3.278, 7.535, 3.81], [9.281, 10.325, 11.205], [6.516, 5.464, 9.599], [8.278, 0.889, 9.791], [10.596, 3.231, 9.948], [7.314, 2.855, 8.414], [7.786, 7.508, 4.934], [2.556, 3.351, 9.542], [2.249, 4.3, 1.148], [5.284, 7.97, 5.474], [0.439, 6.107, 1.331], [9.359, 2.961, 4.303], [8.822, 5.007, 10.59], [10.508, 0.54, 4.821], [2.227, 6.349, 10.812], [1.163, 2.011, 11.341], [6.405, 2.375, 10.816], [6.264, 7.04, 2.755], [10.372, 8.24, 8.298], [1.932, 8.635, 1.852], [7.337, 10.076, 4.134], [2.276, 0.696, 5.268]], "Si": [[10.95, 10.407, 5.046], [4.835, 11.014, 8.199], [10.304, 2.091, 5.298], [0.658, 6.665, 11.205], [9.918, 11.175, 1.006], [3.704, 8.134, 5.267], [7.502, 10.371, 2.558], [11.14, 9.66, 8.113], [8.903, 10.81, 9.714], [3.316, 7.879, 2.252], [2.498, 2.017, 10.437], [1.447, 3.739, 4.657], [7.347, 5.511, 10.98], [2.391, 10.738, 4.425], [6.922, 1.678, 9.435], [8.222, 9.08, 5.059], [3.133, 5.454, 0.414], [1.006, 9.392, 0.747], [10.113, 4.771, 9.682], [2.319, 10.552, 9.623], [7.152, 9.147, 7.864], [0.752, 4.559, 1.737], [11.042, 2.515, 11.351], [7.582, 7.379, 1.843], [1.796, 6.128, 6.604], [3.103, 3.972, 8.156]], "Te": [[6.234, 6.353, 4.597], [5.584, 6.219, 8.139], [4.345, 10.807, 1.522], [9.342, 4.953, 3.574], [3.787, 1.806, 5.716], [5.314, 3.22, 0.662], [9.911, 6.728, 6.989], [7.778, 3.052, 6.538]]}}, "run_times": ["melt and quench on the learned potential PET-MAD-S 1.6 (with VASP's single points, to correct its pressure), 6 runs (99 to 102 atoms): 4,293 to 6,871 s each on 4 vCPUs (AMD EPYC, Intel Xeon).", "r²SCAN+rVV10 relaxation in VASP, 6 runs (99 to 102 atoms): 397 to 938 s each on 16 vCPUs (AMD EPYC, Intel Xeon).", "r²SCAN response to a field in VASP, 4 runs (99 to 102 atoms): 843 to 2,574 s each on 16 vCPUs (AMD EPYC, Intel Xeon).", "r²SCAN+rVV10 force constants in VASP, 4 runs (99 to 102 atoms): 407 to 969 s each on 16 vCPUs (AMD EPYC, Intel Xeon).", "r²SCAN+rVV10 elastic constants in VASP, 6 runs (99 to 102 atoms): 849 to 1,845 s each on 16 vCPUs (AMD EPYC).", "HSE06 levels in VASP, 4 runs (99 to 102 atoms): 162 to 218 s each on 16 vCPUs (AMD EPYC, Intel Xeon).", "r²SCAN optical spectrum in VASP, 4 runs (99 to 102 atoms): 373 to 774 s each on 16 vCPUs (AMD EPYC, Intel Xeon).", "r²SCAN response to a field in VASP (again, by damped steps, as the Born charges had missed their sum rule), 2 runs (99 to 102 atoms): 2,615 to 2,759 s each on 16 vCPUs (AMD EPYC)."]}